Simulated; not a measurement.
{"formula": "Sr2BN2F", "space_group": "Pnma", "property": "point defect", "of": {"defect": "Li on Sr's site", "site": ["Sr", "4c", 0.1767, 0.25, 0.5201]}, "method": {"name": "r²SCAN supercell at one k-point, searched from several starting structures in PBEsol, corrected for its size, and set against HSE06's band edges", "program": "VASP 6.6.1, with our DFT code for the band edges and the permittivity, and pydefect 0.10.1 for the correction", "known_error": "Twenty-four acceptors' levels were 0.26 eV from measured ones on average, and mostly too deep, and localised holes were up to 0.8 eV too deep; formation energies were 0.5 eV off for Schottky and Frenkel pairs, nearly all in halides, and a like calculation of neutral oxygen vacancies was 0.8 eV off."}, "notes": ["F₂ and N₂ are taken as no richer than at 1000 K and 1 bar, and all else is at 0 K.", "The remaining notes are on the crystal's structure and ground state.", "The gap in r²SCAN is typically 20 to 30% too narrow, by our tests."], "caution": "Some of these results are doubtful; see the notes after them.", "structure": {"cell": {"a": 9.865, "b": 3.908, "c": 10.197}, "sites": [["Sr", "4c", 0.0262, 0.25, 0.1616], ["Sr", "4c", 0.1767, 0.25, 0.5201], ["B", "4c", 0.2289, 0.25, 0.8276], ["N", "4c", 0.1472, 0.25, 0.9337], ["N", "4c", 0.3173, 0.25, 0.7293], ["F", "4c", 0.4538, 0.25, 0.1005]], "relaxed_in": "r²SCAN", "starting_structure": "a measured one from the Crystallography Open Database"}, "values": {"host_band_gap_eV": 3.74, "stable_charges": [0, -1], "further_charges_may_be_stable": true, "transition_levels": [{"charges": "0/-1", "above_valence_band_eV": 0.94, "below_conduction_band_eV": 2.8, "kind": "hole localised at the defect"}], "formation_energy_with_fermi_level_at_valence_band_top_eV": {"0": 2.81, "-1": 3.74}, "formation_energy_with_fermi_level_in_mid_gap_eV": 1.87, "growth_for_these_energies": {"favours_the_defect": "most", "chemical_potentials_from_elements_at_0_K_eV": {"Li": -0.92, "Sr": -1.41}, "in_equilibrium_with": ["N₂ gas at 1000 K and 1 bar", "solid SrF₂ from the Materials Project", "solid BN from the Materials Project", "solid LiSr₄B₃N₆ from the Materials Project"]}, "unpaired_electrons": {"0": 1, "-1": 0}, "capture_of_a_carrier": {"charge_before": 0, "captures": "electron", "zero_phonon_line_eV": 2.8, "relaxation_energy_eV": 0.63, "mean_phonon_energy_meV": 55, "huang_rhys_factor": 11.5, "classical_barrier_to_nonradiative_capture_eV": 1.85, "emission_peak_if_radiative_eV": 2.17, "emission_width_at_300_K_eV": 0.5}}, "ground_state": {"method": "r²SCAN", "program": "our DFT code", "energy_above_hull_meV_per_atom": 0, "magnetic_order": "none"}, "notes_on_the_results": {"notes": ["Charges from +1 to −1 were calculated, in a supercell of 72 atoms whose images lie 9.9 Å apart. There, at one mean-value k-point, away from Γ, VASP relaxed ten defect structures with PBEsol, and then, with r²SCAN, the best at each charge that the defect held. A relaxation stops, often at its first step in the second functional, once it is predicted to gain under 4 meV more in the first or 8 meV in the second, and that gain is counted. One that runs out of steps may have up to 50 meV left. The size correction (after Kumagai and Oba) uses a static permittivity of 9.4 to 10.4 by axis. Of two sites it is on the one that is lowest at a charge of −1, by 0.17 eV in PBEsol. Its other charges were started only there, and on another site its levels may differ.", "Aligned by the mean electrostatic potential, HSE06's valence-band top lies 0.49 eV below r²SCAN's, and its conduction-band bottom 0.20 eV above r²SCAN's, whose gap is 3.05 eV with the supercell's settings. Unless it is said below, a deep level stays put while those edges move, so its depth changes by that edge's shift.", "At the level (0/−1) the hole is localised on and around one N (one with 1 B and 3 Sr neighbours). Its energy is taken from the orbital that it empties, in the distorted cell with that orbital filled, since r²SCAN would spread it out, and moves with the valence-band top from r²SCAN to HSE06. It isn't known whether the defect can turn positive, since no starting structure put a second hole into the first one's distortion.", "At a charge of −1, it has 3 N at 2.04 to 2.28 Å and 2 B at 2.79 Å, where Sr had 3 F at 2.48 to 2.52 Å, 3 N at 2.54 to 2.76 Å and 2 B at 2.92 Å (of which 3 F are now 3.16 to 3.58 Å away), and lies 0.9 Å off the site. At a charge of 0 the defect has the localised hole. 43% of its orbital is on one N, with 41% on another N nearby. The first N's bond to B, of 1.33 Å, hardly changes, and its 3 bonds to Sr, of 2.53 to 2.59 Å, lengthen by between 0.05 and 0.08 Å. Farther out, one Li at 3.77 Å moves most, by 0.93 Å.", "At a charge of 0 the defect can capture an electron from the conduction-band bottom, which frees 2.80 eV. The atoms then move, by 3.9 amu^½ Å in mass-weighted distance, and give 0.63 eV to phonons, so the emission peaks at 2.17 eV. Of that relaxation, 0.32 eV is the correction for the cell's size, mostly for the ions' polarisation beyond it. The motion and its forces are only those within the cell. By the forces that set off that motion, the phonons' mean energy is 55 meV, and so the Huang–Rhys factor is 12. That makes the band 0.44 eV wide at half its height in the cold, and 0.50 eV at 300 K. The two states' parabolas cross 1.9 eV up, which is the classical barrier to capture without light. Any error in HSE06's gap passes into these energies. Stiff modes rule the phonons' mean energy, so the Huang–Rhys factor is a lower bound. In our tests in GaN, this method's emission peaks were 0.15 to 0.9 eV too low.", "By this method a hole also traps itself in the perfect crystal, by 0.23 eV, so no more than the rest of its depth binds it to the defect.", "Only the nearest neighbours are listed, so longer bonds may be left out. HSE06 often makes so wide a gap too narrow, by a few tenths of an eV or, in the widest, by over 2 eV, so levels may lie further from one edge or both than is given, and one just inside the true gap may be missed. The edges' error also passes into the formation energies of charged states, and of those with a shallow or localised carrier."]}, "run_times": {"this_property": ["Our DFT code, r²SCAN single point (24 atoms, 24 k-points): 14 s on 4 vCPUs (AMD EPYC).", "Our DFT code, HSE06 single point (24 atoms, 12 k-points): 58 s on 16 vCPUs (AMD EPYC).", "Our DFT code, r²SCAN single point with band energies (24 atoms, 48 k-points, bands at 4 k-points): 24 s on 4 vCPUs (AMD EPYC).", "Our DFT code, r²SCAN DFPT Γ-point phonons, permittivity and Born charges with their ground state (24 atoms, 24 k-points, further k-points of its own for the field's response): 51 s on 16 vCPUs (AMD EPYC).", "pydefect, finite-size charge corrections, 23 runs: 2 to 7 s each on 4 vCPUs (AMD EPYC), summing to 82 s.", "Its runs, timed or not, include those on the perfect crystal, and any on an element, but not those behind its hull of competing phases."]}}